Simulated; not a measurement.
{"formula": "B2AsP", "space_group": "I-42d", "property": "surface energy and band edges", "of": {"face": "(1 0 1)", "terminations": ["half a plane of B, with As at 0.52 Å beneath it as cut", "half a plane of B, with As at 0.52 Å beneath it as cut"]}, "method": {"name": "r²SCAN on a slab, with HSE06 for the band edges that are marked so", "program": "dft", "known_error": "In our tests on ten faces, ionisation energies were on average 0.4 eV off in HSE06 and 0.8 in r²SCAN, and up to 1.1 and 1.7 too low (MgO), and seven faces' affinities 0.3 and 0.4 eV off on average, and up to 0.9 and 1.2; the surface energy is untested."}, "notes": ["The band edges are the crystal's own, and leave out the face's states in the gap, which either side may hold.", "The cut leaves half of one plane on each side, and a face that ends in a whole plane can have very different values.", "The cut breaks 12.4 B–As (2.07 Å) and 4.1 B–P (1.97 Å) bonds per nm², for the two new faces together.", "The slab's two sides end in the same planes, but their atoms may lie differently, so its energy and stress are their means, and any pair of numbers has one for each.", "The slab is bare and stoichiometric. A learned potential (PET-OMat) chose its cut and starting positions, from which r²SCAN relaxed it, with its middle held. A reconstruction may have been missed.", "The remaining notes are on the crystal's structure and ground state.", "The gap in r²SCAN is typically 20 to 30% too narrow, by our tests."], "caution": "Some of these results are doubtful; see the notes after them.", "structure": {"cell": {"a": 4.659, "c": 9.305}, "sites": [["B", "8d", 0.2684, 0.25, 0.125], ["As", "4a", 0, 0, 0], ["P", "4b", 0, 0, 0.5]], "relaxed_in": "r²SCAN", "starting_structure": "a calculated one from the Alexandria database", "slab": {"atoms": 80, "thickness_A": 20.8, "surface_cell": {"a": 5.7, "b": 8.71, "gamma": 102.5}}}, "values": {"mean_surface_energy_J_per_m2": 2.11, "ionisation_energy_eV": [5.15, 5.18], "electron_affinity_eV": [3.79, 3.82], "ionisation_energy_hse06_eV": [5.4, 5.44], "electron_affinity_hse06_eV": [3.54, 3.58], "empty_surface_states_below_conduction_bottom_eV": 0.57, "mean_tensile_surface_stress_averaged_over_directions_N_per_m": 4.4, "outer_atoms_move_out_from_slab_middle_A": [{"B": -0.7}, {"B": -0.61}]}, "ground_state": {"method": "r²SCAN", "program": "dft", "energy_above_hull_meV_per_atom": 17, "magnetic_order": "none"}, "notes_on_the_results": {"notes": ["Relaxing forms new B–B bonds of 1.81 Å.", "It moves B atoms by up to 1.2 Å, so the values are of a face that has rearranged, and may no longer end as it was cut.", "Another cut of this face gives 2.27 J/m², as the mean of its two sides.", "Another cut of this face gives 2.16 J/m²."]}, "run_times": {"this_property": ["The learned potential PET-OMat, first guess at the structure, which DFT may not use (8 atoms): 8 s on 4 vCPUs (AMD EPYC).", "The learned potential PET-OMat, screening and relaxations of candidate slabs, 4 runs (at most 128 atoms): from 21 s (1 face) to 3.7 min (13 faces) on 16 vCPUs (Intel Xeon), summing to 5.4 min.", "r²SCAN relaxation in a fixed cell, 2 runs (cell with vacuum): 28 s (32 atoms, 9 k-points, 5 steps) and 2.8 min (48 atoms, 8 k-points, 8 steps) on 4 vCPUs (Intel Xeon).", "r²SCAN relaxation in a fixed cell, 9 runs (cell with vacuum): from 17 s (24 atoms, 12 k-points, 8 steps) to 98 s (40 atoms, 56 k-points, 7 steps) on 16 vCPUs, summing to 7.8 min.", "r²SCAN single point, 13 runs: from 9 s (8 atoms, 150 k-points) to 3.2 min (16 atoms, 1,120 k-points) on 4 vCPUs, summing to 10 min.", "r²SCAN single point, 19 runs: from 11 s (24 atoms, 20 k-points, cell with vacuum) to 3.3 min (80 atoms, 70 k-points, cell with vacuum) on 16 vCPUs (AMD EPYC), summing to 17 min.", "r²SCAN single point with band energies, 4 runs (cell with vacuum): from 79 s (48 atoms, 25 k-points, bands at 38 k-points) to 2.7 min (80 atoms, 20 k-points, bands at 29 k-points) on 16 vCPUs (AMD EPYC), summing to 7.5 min.", "r²SCAN single point with band energies, 2 runs (8 atoms, bands at 1 k-point): 6 s (147 k-points) and 6 s (75 k-points) on 4 vCPUs (AMD EPYC).", "HSE06 single point with band energies (8 atoms, 147 k-points, bands at 4 k-points): 21 s on 16 vCPUs (AMD EPYC).", "HSE06 single point, 5 runs (cell with vacuum): from 3.8 min (32 atoms, 9 k-points) to 30 min (48 atoms, 8 k-points) on 16 vCPUs (AMD EPYC), summing to 54 min.", "Together these used 25 vCPU-hours.", "These runs were for 6 cuts of its faces together."]}}